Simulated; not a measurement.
{"formula": "CsAlH5As3O12", "space_group": "Cc", "property": "elastic stiffness", "method": {"name": "r²SCAN, from the stresses under strains of about 1% with the atoms relaxed, at 0 K", "program": "dft", "known_error": "In our tests of r²SCAN on semiconductors and insulators without moments, the bulk modulus was typically 6% from the measured one (167 crystals), and the shear modulus 4%, mostly too high (57)."}, "notes": ["The constants are the independent ones, in Voigt's notation, with x along a and y in the plane of a and b.", "The first three moduli are a polycrystal's, as Hill's means of Reuss's and Voigt's bounds, and they give the sound speeds and the Debye temperature. The hydrostatic bulk modulus is a single crystal's, in the limit of zero pressure. The minimum conductivity is Cahill's estimate of what vibrations alone would carry in the same solid fully disordered, at high temperature, and isn't the crystal's.", "An elastically stable crystal can still have unstable vibrations.", "The remaining notes are on the crystal's structure and ground state.", "The gap in r²SCAN is typically 20 to 30% too narrow, by our tests."], "values": {"bulk_modulus_GPa": 40.8, "shear_modulus_GPa": 23.9, "young_modulus_GPa": 60.0, "poisson_ratio": 0.26, "elastically_stable": true, "elastic_constants_GPa": {"C11": 111, "C12": 27.8, "C13": 26.7, "C22": 56.7, "C23": 23.0, "C33": 60.8, "C44": 16.5, "C55": 30.3, "C66": 28.7, "C15": -2.1, "C25": -0.3, "C35": 1.4, "C46": -3.4}, "density_g_per_cm3": 3.73, "hydrostatic_bulk_modulus_GPa": 39.0, "bulk_modulus_bounds_GPa": [39.0, 42.6], "shear_modulus_bounds_GPa": [22.6, 25.2], "universal_anisotropy_index": 0.66, "bulk_over_shear_modulus": 1.71, "young_moduli_along_x_y_z_GPa": [92.9, 44.8, 48.9], "linear_compressibilities_along_x_y_z_per_TPa": [3.56, 11.6, 10.5], "longitudinal_sound_speed_km_per_s": 4.41, "transverse_sound_speed_km_per_s": 2.53, "mean_sound_speed_km_per_s": 2.81, "debye_temperature_K": 368, "minimum_lattice_thermal_conductivity_W_per_m_K": 1.0}, "measured": ["Measured on CsAl(H2AsO4)2(HAsO4) (monoclinic): density 3.756 g/cm³ (calculated from X-ray cell)."], "structure": {"cell": {"a": 4.633, "b": 14.842, "c": 15.076, "beta": 93.42}, "sites": [["Cs", "4a", -0.006, 0.019, -0.007], ["Al", "4a", 0.0327, 0.1392, 0.2525], ["H", "4a", 0.1899, 0.3546, 0.2969], ["H", "4a", 0.2024, 0.337, 0.0961], ["H", "4a", 0.1877, 0.0962, 0.6685], ["H", "4a", 0.3137, 0.2162, 0.5022], ["H", "4a", 0.3775, 0.1961, 0.949], ["As", "4a", 0.0119, 0.2806, 0.6315], ["As", "4a", 0.0259, 0.4932, 0.2434], ["As", "4a", 0.0648, 0.2938, 0.8801], ["O", "4a", 0.1199, 0.2961, 0.5285], ["O", "4a", 0.1748, 0.4167, 0.3188], ["O", "4a", 0.2137, 0.1899, 0.902], ["O", "4a", 0.2479, 0.1457, 0.1499], ["O", "4a", 0.2777, 0.2284, 0.3111], ["O", "4a", 0.2809, 0.0471, 0.3004], ["O", "4a", 0.2854, 0.2691, 0.7082], ["O", "4a", 0.2875, 0.4508, 0.6957], ["O", "4a", 0.3157, 0.3692, 0.8559], ["O", "4a", 0.375, 0.3298, 0.1358], ["O", "4a", 0.3651, 0.0648, 0.6543], ["O", "4a", 0.4518, 0.168, 0.4811]], "relaxed_in": "r²SCAN", "starting_structure": "a measured one from the Crystallography Open Database"}, "ground_state": {"method": "r²SCAN", "program": "dft", "energy_above_hull_meV_per_atom": 0, "magnetic_order": "none"}, "run_times": {"this_property": ["r²SCAN relaxation in a fixed cell for the elastic constants, 9 runs (44 atoms, 45 k-points): from 49 s (5 steps) to 2.9 min (8 steps) on 16 vCPUs, summing to 16 min."]}}